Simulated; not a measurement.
{"formula": "Rb4NpO6", "space_group": "R-3c", "property": "effective masses", "method": {"name": "r²SCAN without spin–orbit coupling or phonons, as the bare bands' conductivity masses, averaged over each edge's carriers at 300 K", "program": "The DFT code and BoltzTraP2 26.3.1"}, "notes": ["A carrier's mass is the harmonic mean over directions.", "The distance to the next band is the least at one k-point, among the states within 0.1 eV of the edge.", "The moments are held in their order, which a real crystal may have lost at 300 K. Another order, even of nearly the same energy, can halve or double a heavy mass.", "Values are capped at 50 mₑ. A heavier mass is only rough, and the interpolation's noise can make it far too light.", "In reality an actinide's 5f bands are much changed by spin–orbit coupling and by correlation, which are left out, so the figures for any edge that is made of them are only a rough guide.", "Coordinates of k are in the reciprocal axes of the conventional cell.", "The remaining notes are on the crystal's structure and ground state.", "r²SCAN can choose the wrong magnetic order, or give one to a crystal that really has none."], "caution": "Some of these results are doubtful; see the notes after them.", "values": {"electron_mass_mₑ": "over 50", "electron_masses_by_direction_mₑ": {"in the ab plane": "over 50", "along c": 32}, "electron_density_of_states_mass_mₑ": 21, "effective_density_of_conduction_states_at_300_K_per_cm3": 2.5e+21, "conduction_bottom_at": "zone-boundary point k = (0.5, 0, 0.5)", "distance_to_the_next_conduction_band_of_its_spin_eV": 0.98, "hole_mass_mₑ": 33, "hole_masses_by_direction_mₑ": {"in the ab plane": 30, "along c": 40}, "hole_density_of_states_mass_mₑ": 20, "effective_density_of_valence_states_at_300_K_per_cm3": 2.3e+21, "valence_top_at": "zone-boundary point k = (0, 0.5, 1)", "distance_to_the_next_valence_band_of_its_spin_eV": 0.0}, "structure": {"cell": {"a": 10.69, "c": 13.891}, "sites": [["Rb", "6a", 0, 0, 0.25], ["Rb", "18e", 0.3503, 0, 0.25], ["Np", "6b", 0, 0, 0], ["O", "36f", 0.0119, 0.1545, 0.4142]], "relaxed_in": "r²SCAN", "starting_structure": "a calculated one from the Alexandria database"}, "ground_state": {"method": "r²SCAN", "program": "dft", "energy_above_hull_meV_per_atom": 83, "magnetic_order": "antiferromagnetic"}, "notes_on_the_results": {"notes": ["Electrons, whose edge lies at the zone-boundary point k = (0.5, 0, 0.5): 140 mₑ in the ab plane and 31.8 along c, with a harmonic mean of 65. Their density-of-states mass, with all bands and valleys, is 21.3 mₑ. At the edge's own wavevector, the next band of its spin lies 1.03 eV higher. Among the states within 0.1 eV of the edge, that vertical distance falls to about 0.98 eV.", "The gap of these bands, 0.44 eV, is well under HSE06's, 1.35, so their edges may be other states than the real ones, or have other shapes.", "The remaining notes are on the crystal's structure and ground state.", "Each spin is spread over several atoms or lies between them. The spin density's absolute value adds up to 1.24 μB per formula unit, and the moments within atomic spheres, without their signs, to 0.84. The state that counts as parallel spins has a net moment of 1.00 μB per formula unit.", "The ground state leaves out spin–orbit coupling, which may narrow its gap, as it does those of UO₃'s forms by 0.4 to 1.0 eV (Wei et al., 2025), and KPaO₃'s by 0.7 eV in our test.", "In r²SCAN, a gap as narrow as this crystal's is often half the real one, or less.", "A further run with spin–orbit coupling ended with markedly other moments than the ground state's, which may or may not be the coupling's doing."], "on_the_method": {"known_error": "We have no test on magnets or on bands as narrow as its electrons' and holes', whose masses depend strongly on the functional, and whose real carriers often hop as small polarons."}}, "run_times": {"this_property": ["r²SCAN single point with band energies (22 atoms, 108 k-points, bands at 22 k-points, spin-polarised): 1.8 min on 4 vCPUs (Intel Xeon).", "r²SCAN single point with band energies, 3 runs (22 atoms, 108 k-points, spin-polarised): from 1.8 min (bands at 110 k-points) to 4.0 min (bands at 320 k-points) on 16 vCPUs (Intel Xeon), summing to 9.7 min.", "BoltzTraP2, band interpolation and Boltzmann transport (22 atoms, 20 bands, 100 irreducible k-points): 7 s on 4 vCPUs (AMD EPYC).", "Together these used 2.7 vCPU-hours."]}}